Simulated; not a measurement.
{"formula": "K4ZnAs2", "space_group": "R-3m", "property": "point defect", "of": {"defect": "As on Zn's site"}, "method": {"name": "r²SCAN+rVV10 supercell at one k-point, searched from several starting structures in PBEsol, corrected for its size, and set against HSE06's band edges", "program": "VASP 6.6.1, with our DFT code for the band edges and the permittivity, and pydefect 0.10.1 for the correction"}, "notes": ["Charges from +3 to −1 were calculated, in a supercell of 56 atoms whose images lie 11.4 Å apart. There, at one mean-value k-point, away from Γ, VASP relaxed 13 defect structures with PBEsol, and then, with r²SCAN+rVV10, the best at each charge that the defect held. A relaxation stops, often at its first step in the second functional, once it is predicted to gain under 4 meV more in the first or 8 meV in the second, and that gain is counted. One that runs out of steps may have up to 50 meV left. The size correction (after Kumagai and Oba) uses a static permittivity of 6.4 to 10.3 by axis.", "Only the nearest neighbours are listed, so longer bonds may be left out.", "The remaining notes are on the crystal's structure and ground state.", "The gap in r²SCAN+rVV10 is typically 20 to 30% too narrow, by our tests."], "structure": {"cell": {"a": 5.69, "c": 26.706}, "sites": [["K", "6c", 0, 0, 0.2085], ["K", "6c", 0, 0, 0.3829], ["Zn", "3a", 0, 0, 0], ["As", "6c", 0, 0, 0.0854]], "relaxed_in": "r²SCAN+rVV10", "starting_structure": "a measured one from the Crystallography Open Database"}, "values": {"host_band_gap_eV": 1.43, "stable_charges": [1, 0], "transition_levels": [{"charges": "+1/0", "above_valence_band_eV": 0.38, "below_conduction_band_eV": 1.05}], "formation_energy_with_fermi_level_at_valence_band_top_eV": {"+1": 0.18, "0": 0.56, "-1": 2.11}, "formation_energy_with_fermi_level_in_mid_gap_eV": 0.56, "growth_for_these_energies": {"favours_the_defect": "most", "chemical_potentials_from_elements_at_0_K_eV": {"As": -0.92, "Zn": -0.89}, "in_equilibrium_with": ["solid K₃As from the Materials Project", "solid K₅As₄ from the Materials Project"]}, "opposite_growth": {"chemical_potentials_from_elements_at_0_K_eV": {"As": -1.95, "Zn": -0.11}, "in_equilibrium_with": ["elemental K", "solid KZn₁₃ from the Materials Project"], "adds_to_formation_energy_eV": 1.8}, "unpaired_electrons": {"+1": 0, "0": 1}, "capture_of_a_carrier": {"charge_before": 1, "captures": "electron", "zero_phonon_line_eV": 1.05, "relaxation_energy_eV": 0.43, "mean_phonon_energy_meV": 22, "huang_rhys_factor": 19.0, "classical_barrier_to_nonradiative_capture_eV": 0.23, "emission_peak_if_radiative_eV": 0.63, "emission_width_at_300_K_eV": 0.36}}, "ground_state": {"method": "r²SCAN+rVV10", "program": "our DFT code", "energy_above_hull_meV_per_atom": 0, "magnetic_order": "none"}, "notes_on_the_results": {"notes": ["Aligned by the mean electrostatic potential, HSE06's valence-band top lies 0.21 eV below r²SCAN+rVV10's, and its conduction-band bottom 0.13 eV above r²SCAN+rVV10's, whose gap is 1.09 eV with the supercell's settings. Unless it is said below, a deep level stays put while those edges move, so its depth changes by that edge's shift.", "No negative state was found to be stable in the gap (though the crossing (0/−1) lies only 0.13 eV inside the conduction band).", "At a charge of +1, it has 2 As at 2.33 Å, where Zn had 2 As at 2.28 Å, and lies 0.9 Å off the site. At a charge of 0, with one unpaired electron and 76% of the atoms' spin on three As, it has 2 As at 2.41 Å, where Zn had 2 As at 2.28 Å, and lies 0.9 Å off the site.", "At a charge of −1 it or the atoms near it can rearrange, but the best such structure that was found misses being stable by 0.13 eV where it comes nearest: it has 2 As at 2.50 Å, where Zn had 2 As at 2.28 Å, and lies 1.0 Å off the site.", "At a charge of +1 the defect can capture an electron from the conduction-band bottom, which frees 1.05 eV. The atoms then move, by 2.9 amu^½ Å in mass-weighted distance, and give 0.43 eV to phonons, so the emission peaks at 0.63 eV. Of that relaxation, 0.15 eV is the correction for the cell's size, mostly for the ions' polarisation beyond it. The motion and its forces are only those within the cell. By the forces that set off that motion, the phonons' mean energy is 22 meV, and so the Huang–Rhys factor is 19. That makes the band 0.23 eV wide at half its height in the cold, and 0.36 eV at 300 K. The two states' parabolas cross 0.23 eV up, which is the classical barrier to capture without light. Any error in HSE06's gap passes into these energies. Stiff modes rule the phonons' mean energy, so the Huang–Rhys factor is a lower bound. In our tests in GaN, this method's emission peaks were 0.15 to 0.9 eV too low."], "on_the_method": {"known_error": "This sort of defect wasn't checked systematically, but donors' levels deeper than 0.1 eV were 0.4 eV from measured ones on average, and anion vacancies' 0.6 eV; formation energies were 0.5 eV off for Schottky and Frenkel pairs, nearly all in halides, and a like calculation of neutral oxygen vacancies was 0.8 eV off."}}, "run_times": {"this_property": ["Our DFT code, r²SCAN single point, 2 runs (7 atoms): 5 s (32 k-points) and 8 s (196 k-points) on 4 vCPUs (AMD EPYC).", "Our DFT code, r²SCAN single point with band energies, 3 runs (7 atoms, 32 k-points): from 6 s (bands at 12 k-points) to 10 s (bands at 47 k-points) on 4 vCPUs (AMD EPYC), summing to 23 s.", "Our DFT code, HSE06 single point (7 atoms, 64 k-points): 46 s on 16 vCPUs (AMD EPYC).", "Our DFT code, r²SCAN single point with band energies (7 atoms, 108 k-points, bands at 4 k-points): 6 s on 4 vCPUs (AMD EPYC).", "Our DFT code, r²SCAN DFPT Γ-point phonons, permittivity and Born charges with their ground state (7 atoms, 108 k-points, further k-points of its own for the field's response): 30 s on 16 vCPUs (AMD EPYC).", "pydefect, finite-size charge corrections, 13 runs: 2 to 3 s each on 4 vCPUs (Intel Xeon), summing to 27 s.", "Its runs, timed or not, include those on the perfect crystal, and any on an element, but not those behind its hull of competing phases."]}}